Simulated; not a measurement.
{"formula": "GeSb4S7", "space_group": "P2_1/m", "property": "point defect", "of": {"defect": "S on Ge's site"}, "method": {"name": "DD-RSH-CAM supercell at one k-point, with the atoms held where r²SCAN+rVV10 left them after a search in PBEsol, and corrected for its size", "program": "VASP 6.6.1, with our DFT code for the band gap and the permittivities, and pydefect 0.10.1 for the correction"}, "notes": ["Charges from +2 to 0 were calculated, in a supercell of 72 atoms whose images lie 11.3 Å apart. There, at one mean-value k-point, away from Γ, VASP relaxed eleven defect structures with PBEsol, and then, with r²SCAN+rVV10, the best at each charge that the defect held. A relaxation stops, often at its first step in the second functional, once it is predicted to gain under 4 meV more in the first or 8 meV in the second, and that gain is counted. One that runs out of steps may have up to 50 meV left. The size correction (after Kumagai and Oba) uses a static permittivity of 11 to 90 by axis.", "Only the nearest neighbours are listed, so longer bonds may be left out.", "The remaining notes are on the crystal's structure and ground state.", "The gap in r²SCAN+rVV10 is typically 20 to 30% too narrow, by our tests."], "caution": "Some of these results are doubtful; see the notes after them.", "values": {"host_band_gap_eV": 1.6, "stable_charges": [2, 0], "further_charges_may_be_stable": true, "transition_levels": [{"charges": "+2/0", "above_valence_band_eV": 0.37, "below_conduction_band_eV": 1.24}]}, "structure": {"cell": {"a": 11.343, "b": 3.814, "c": 13.97, "beta": 104.97}, "sites": [["Ge", "2e", 0.1377, 0.25, 0.2924], ["Sb", "2e", 0.4245, 0.25, 0.8759], ["Sb", "2e", 0.555, 0.25, 0.613], ["Sb", "2e", 0.8378, 0.25, 0.0272], ["Sb", "2e", 0.8479, 0.25, 0.4515], ["S", "2e", 0.0099, 0.25, 0.6088], ["S", "2e", 0.026, 0.25, 0.8923], ["S", "2e", 0.261, 0.25, 0.4617], ["S", "2e", 0.3926, 0.25, 0.0434], ["S", "2e", 0.5409, 0.25, 0.3172], ["S", "2e", 0.7386, 0.25, 0.7524], ["S", "2e", 0.7467, 0.25, 0.1744]], "relaxed_in": "r²SCAN+rVV10", "starting_structure": "a guess, made by putting other elements into another crystal's structure, and relaxing or resizing it with learned potentials"}, "ground_state": {"method": "r²SCAN+rVV10", "program": "our DFT code", "energy_above_hull_meV_per_atom": 25, "magnetic_order": "none"}, "notes_on_the_results": {"notes": ["VASP then ran DD-RSH-CAM on three of the defect's structures and on the perfect cell, with the atoms held. Those are the states that were stable in r²SCAN or might become so, and the hybrid hasn't tested any other charge. The valence-band top is the perfect cell's highest level, moved by r²SCAN's step from its k-point to the true top, and the gap of 1.6 eV is DD-RSH-CAM's by our DFT code. These values leave out spin–orbit coupling, which narrows the ground state's gap by 0.03 eV. DD-RSH-CAM's share of exact exchange falls from 100% at short range to 9% at long range, which is the inverse of the crystal's electronic permittivity, and is half way between at 0.4 Å.", "As the Fermi level rises through the gap, the defect's charge goes from +2 to 0. (+2/0) lies 0.37 eV above the valence-band top and 1.24 eV below the conduction-band bottom. It takes more than one electron at once (negative U), and there the charge +1 lies 0.23 eV higher. No negative state was found to be stable in the gap.", "Counting from the valence-band top, the study from r²SCAN+rVV10's energies, in HSE06's gap of 1.6 eV, has (+2/0) at 0.26 eV. That puts (+2/0) 1.37 eV below HSE06's conduction-band bottom.", "At a charge of +2, it has 3 S at 2.05 to 2.10 Å, where Ge had 3 S at 2.42 to 2.54 Å, and lies 0.6 Å off the site. At a charge of 0, it has 2 S at 2.06 Å, where Ge had 3 S at 2.42 to 2.54 Å (of which 1 S is now 3.28 Å away), and lies 1.0 Å off the site.", "At a charge of +2, DD-RSH-CAM leaves a force of 0.7 eV/Å, net of any in the perfect cell, on an atom, so that state might gain up to some tenths of an eV by relaxing.", "No run was made at a negative charge, since the search stops where PBEsol shows no level of the defect's own for more electrons, so such a state isn't ruled out. Not every starting structure settled in the search for a distortion that traps an electron at a charge of +2, so a lower state at a charge of +1 may have been missed.", "The remaining notes are on the crystal's structure and ground state.", "Learned potentials relaxed some other structures of this formula and put them higher, and DFT didn't calculate them, so one may still be lower."], "on_the_method": {"known_error": "This sort of defect wasn't checked systematically, but donors' levels deeper than 0.1 eV were 0.4 eV from measured ones on average, and anion vacancies' 0.2 eV."}}, "run_times": {"this_property": ["Our DFT code, r²SCAN DFPT permittivity and Born charges with their ground state (24 atoms, 42 k-points, further k-points of its own for the field's response): 2.0 min on 16 vCPUs (AMD EPYC).", "Our DFT code, RPA@r²SCAN dielectric matrix at one q-point with its ground state (24 atoms, 2 k-points, 2,436 empty bands, 100 eV screening cutoff): 2.2 min on 16 vCPUs (AMD EPYC).", "Our DFT code, DD-RSH-CAM single point (24 atoms, 30 k-points): 5.3 min on 32 vCPUs (AMD EPYC).", "Our DFT code, DD-RSH-CAM's screened stand-in single point with band energies (24 atoms, 30 k-points, bands at 4 k-points): 5.4 min on 32 vCPUs (AMD EPYC).", "Our DFT code, r²SCAN single point (24 atoms, 18 k-points): 16 s on 4 vCPUs (AMD EPYC).", "Our DFT code, r²SCAN single point (24 atoms, 72 k-points): 10 s on 16 vCPUs (AMD EPYC).", "Our DFT code, r²SCAN single point with band energies, 3 runs (24 atoms): from 12 s (42 k-points, bands at 4 k-points) to 15 s (18 k-points, bands at 26 k-points) on 16 vCPUs (AMD EPYC), summing to 42 s.", "Our DFT code, HSE06 single point with band energies (24 atoms, 30 k-points, bands at 4 k-points): 5.1 min on 32 vCPUs (AMD EPYC).", "Our DFT code, r²SCAN DFPT Γ-point phonons, permittivity and Born charges with their ground state (24 atoms, 42 k-points, further k-points of its own for the field's response): 3.6 min on 16 vCPUs (AMD EPYC).", "Our DFT code, r²SCAN DFPT Γ-point phonons with their ground state (24 atoms, 160 k-points): 11 min on 16 vCPUs (AMD EPYC).", "pydefect, finite-size charge corrections, 16 runs: 2 to 8 s each on 4 vCPUs, summing to 59 s.", "Its runs, timed or not, include those on the perfect crystal, and the semilocal search for the defect's structures."]}}